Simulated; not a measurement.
{"formula": "HgCr2S4", "space_group": "Fd-3m", "property": "a first look at the phonon spectrum and its stability", "method": {"name": "harmonic phonons in a learned potential, starting from the crystal as relaxed in r²SCAN", "program": "the learned potential PET-OMat", "settings": {"potential": "PET-OMat"}, "run_in": "PET-OMat", "by_quantity": ["standard entropy: PET-OMat, harmonic, on a structure that the potential relaxed and DFT didn't, at 298 K", "heat capacity: PET-OMat, harmonic, at constant volume, on a structure that the potential relaxed and DFT didn't, at 298 K", "highest phonon at Γ without LO–TO splitting: PET-OMat, harmonic, on a structure that the potential relaxed and DFT didn't"], "in_general": "The potential, and not DFT, relaxes the crystal. Force constants come from moving each atom in a supercell. A potential has no electric fields or spins, so the LO–TO splitting is missing. In PET-MAD, 14 of 217 non-magnetic crystals known at room temperature have imaginary modes, and nine in ten of the stable ones' entropies lie within 8% of measured ones (CRC Handbook; Robie and Hemingway, 1995). The potential gives the forces, and no DFT is run. Our own scripts relax the crystal, and find the force constants and frequencies at the calculated wavevectors. phonopy interpolates, and the scripts sum over its modes."}, "notes": ["Dispersion: every mode's frequency in cm⁻¹ along three lines from Γ, in the reciprocal axes of the conventional cell, up to the wave that doubles the primitive cell. A point with * is interpolated."], "structure": {"origin_choice": 2, "cell": {"a": 10.295}, "sites": [["Hg", "8a", 0.125, 0.125, 0.125], ["Cr", "16d", 0.5, 0.5, 0.5], ["S", "32e", 0.2658, 0.2658, 0.2658]], "relaxed_in": "r²SCAN", "starting_structure": "a calculated one from the Materials Project"}, "values": {"has_no_imaginary_phonon_by_a_learned_potential": true, "lowest_optical_phonon_at_Γ_(negative_if_imaginary)_by_a_learned_potential_in_cm⁻¹": 40, "highest_phonon_at_Γ_without_the_LO_shift_by_a_learned_potential_in_cm⁻¹": 359, "lowest_phonon_among_the_waves_that_double_the_cell_(negative_if_imaginary)_by_a_learned_potential_in_cm⁻¹": 14, "most_imaginary_phonon_(negative_or_0_if_there_is_none)_by_a_learned_potential_in_cm⁻¹": 0, "top_of_the_phonon_spectrum_by_a_learned_potential_in_cm⁻¹": 360, "mean_phonon_frequency_by_a_learned_potential_in_cm⁻¹": 215, "ratio_of_the_lowest_phonon_gap's_upper_edge_to_its_lower_(1_if_there_is_no_gap)_by_a_learned_potential": 1.15, "zero-point_energy_by_a_learned_potential_in_meV_per_atom": 40.1, "vibrational_entropy_at_298_K_by_a_learned_potential_in_J/(K·mol_of_atoms)": 30.2, "harmonic_heat_capacity_at_298_K_by_a_learned_potential_in_J/(K·mol_of_atoms)": 22.5}, "notes_on_the_results": {"notes": ["Harmonic phonons in the learned potential PET-OMat, which learned PBE, from moving each atom in a supercell at least 14 Å across. The potential itself relaxed the crystal, to 19.75 Å³ per atom, and every value here is for that structure, which DFT didn't relax. The potential has no electric fields, so a polar insulator's LO–TO splitting is missing, and the top of its spectrum may be too low. PET-OMat takes no spins as input, and learned mostly from parallel ones.", "Stability: no mode is imaginary at the wavevectors that were calculated, and the interpolation finds none between them, though it can miss a weak instability to a uniform strain.", "At Γ the optical modes are at 40 (×3), 66 (×3), 122 (×3), 194 (×2), 220 (×3), 223 (×3), 240 (×2), 252 (×3), 272 (×3), 273 (×2), 291, 300 (×3), 313 (×3), 336 (×3), 353 and 359 cm⁻¹. The whole spectrum's top is 360 cm⁻¹.", "On the zone's boundary, where a wave doubles the cell, the lowest mode at each point is 14 cm⁻¹ at L and 20 cm⁻¹ at X. The softest has 83% of its kinetic energy on Hg, and moves the atoms mostly across the wavevector. Hg moves furthest.", "Branches, with each element's share of their kinetic energy: 6 from 0 to 57 cm⁻¹ (89% Hg); 36 from 66 to 360 cm⁻¹ (66% S, 33% Cr). The gap between them is 9 cm⁻¹ wide, and the frequency of its upper edge is 1.15 times that of its lower edge.", "The mean frequency is 215 cm⁻¹. By element it is 52 for Hg, 218 for Cr and 255 for S. At 298 K the root-mean-square displacement along one axis is 0.194 Å for Hg, 0.108 Å for Cr and 0.113 Å for S.", "The zero-point energy is 40.1 meV per atom, and the vibrational free energy, with it, is −8 meV per atom at 298 K, −131 at 600 K and −352 at 1000 K. At 298 K the entropy is 30.2 and the heat capacity at constant volume 22.5 J/(K·mol of atoms), which is 90% of 3R. These leave out anharmonicity, thermal expansion and any part of the electrons or spins.", "Along (ζ, 0, 0), ζ = 0: 0 (×3), 40 (×3), 66 (×3), 122 (×3), 194 (×2), 220 (×3), 223 (×3), 240 (×2), 252 (×3), 272 (×3), 273 (×2), 291, 300 (×3), 313 (×3), 336 (×3), 353, 359; ζ = 1/2*: 9 (×2), 44, 51 (×2), 53, 82 (×2), 91, 128 (×2), 134, 181, 185, 193 (×2), 219, 232, 240 (×2), 242, 242, 248, 260 (×2), 269, 270, 271, 272 (×2), 291, 300 (×2), 306, 311 (×2), 325, 332 (×2), 334, 347, 359; ζ = 1: 20 (×2), 52 (×2), 53 (×2), 99 (×2), 149 (×2), 153 (×2), 158 (×2), 161 (×2), 218 (×2), 241 (×2), 255 (×2), 257 (×2), 263 (×2), 268 (×2), 280 (×2), 298 (×2), 307 (×2), 308 (×2), 325 (×2), 331 (×2), 348 (×2).", "Along (ζ, ζ, 0), ζ = 0: as above; ζ = 1/2*: 27, 33, 35, 39, 52, 56, 82, 101, 120, 125, 129, 153, 155, 178, 196, 197, 200, 228, 236, 240, 246, 253, 256, 257, 264, 266, 267, 269, 274, 276, 294, 296, 300, 307, 315, 317, 318, 319, 334, 342, 347, 357; ζ = 1: 20 (×2), 52 (×2), 53 (×2), 99 (×2), 149 (×2), 153 (×2), 158 (×2), 161 (×2), 218 (×2), 241 (×2), 255 (×2), 257 (×2), 263 (×2), 268 (×2), 280 (×2), 298 (×2), 307 (×2), 308 (×2), 325 (×2), 331 (×2), 348 (×2).", "Along (ζ, ζ, ζ), ζ = 0: as above; ζ = 1/4*: 15 (×2), 36, 43 (×2), 56, 73 (×2), 96, 118, 131 (×2), 182 (×2), 205, 208 (×2), 228, 236 (×2), 245 (×2), 253, 259 (×2), 268, 269 (×2), 273 (×2), 286, 299 (×2), 307, 312 (×2), 324, 330 (×2), 339, 350, 360; ζ = 1/2: 14 (×2), 49 (×2), 51, 53, 81 (×2), 114, 145 (×2), 155, 163 (×2), 165, 207 (×2), 235, 239 (×2), 249, 254 (×2), 260 (×2), 262, 269 (×2), 274 (×2), 296, 297 (×2), 304, 312 (×2), 323 (×2), 333, 339, 356, 357."]}, "run_times": {"this_calculation": ["The learned potential PET-OMat, relaxation, and finite-displacement phonons in a supercell (112 atoms, 84 displacements): 35 s on 4 vCPUs (AMD EPYC).", "phonopy, phonon spectrum and thermal properties from given force constants (14 atoms): 2 s on 4 vCPUs (AMD EPYC).", "phonopy, phonon dispersion from given force constants (14 atoms): 2 s on 4 vCPUs (AMD EPYC).", "Together these used 2.6 vCPU-minutes."]}}